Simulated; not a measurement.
{"formula": "TiSi", "space_group": "Cmcm", "property": "phonon-limited electrical resistivity", "method": {"name": "Harmonic phonons and their coupling to the electrons by linear response in r²SCAN, without spin–orbit coupling, and then the Boltzmann equation, whose result our own script scales to the converged plasma energy", "program": "dft", "known_error": "In our tests it gave 0.35 to 1.6 times the measured resistivities of 37 compounds, and typically 0.85 times."}, "notes": ["The mesh of phonons stands for a supercell 14 Å wide. The electrons' smearing of 0.4 eV, with which the phonons were calculated, can hide a weak charge-density wave. For the sums over the Fermi surface, the phonons and their coupling were interpolated onto a much denser mesh.", "The resistivity that is given without an axis is the inverse of the conductivity's mean over directions, the mean free path is a mean too, and the plasma energy a root mean square.", "In our tests on 20 superconductors, λ in r²SCAN was typically 1.5 times the value inferred from experiment."], "caution": "Some of these results are doubtful; see the notes after them.", "values": {"resistivity_300K_microohm_cm": 17, "resistivity_by_axis_300K_microohm_cm": {"a": 17, "b": 19, "c": 15}, "resistivity_rise_300K_percent_per_K": 0.42, "resistivity_77K_microohm_cm": 1.3, "resistivity_of_8nm_wire_along_best_of_three_axes_300K_microohm_cm": 37, "current_weighted_mean_free_path_300K_nm": 15, "drude_lifetime_300K_fs": 31, "electronic_thermal_conductivity_by_wiedemann_franz_300K_W_per_m_K": 43, "plasma_energy_eV": 3.1, "plasma_energy_by_axis_eV": {"a": 2.9, "b": 3.0, "c": 3.3}, "root_mean_square_fermi_speed_1e6_m_per_s": 0.42, "states_of_both_spins_at_fermi_level_per_eV_per_atom": 0.3, "electron_phonon_coupling_lambda": 0.16, "transport_electron_phonon_coupling": 0.16, "phonon_energy_below_which_half_of_the_transport_coupling_lies_meV": 30, "phonon_energy_below_which_half_of_the_resistivity_at_77K_lies_meV": 24}, "measured": ["Measured on TiSi (orthorhombic, Pnma): resistivity 63 μΩ cm.", "Measured on TiSi (Pnma): resistivity 63 μΩ cm (298 K)."], "structure": {"cell": {"a": 3.509, "b": 9.358, "c": 3.593}, "sites": [["Ti", "4c", 0, 0.144, 0.25], ["Si", "4c", 0, 0.4171, 0.25]], "relaxed_in": "r²SCAN", "starting_structure": "a calculated one from the Alexandria database"}, "ground_state": {"method": "r²SCAN", "program": "dft", "energy_above_hull_meV_per_atom": 0, "magnetic_order": "none"}, "notes_on_the_results": {"notes": ["In μΩ cm, the resistivity is 1207 times the transport coupling, λ_tr, over the square of the plasma energy in eV, times 0.87 for how fully 300 K excites the phonons, and times 0.96 for the rest: the current favours the states that scatter least, and the bands change within kT of the Fermi level. The rise with temperature and the value at 77 K are by Ziman's formula, which at 77 K lay 10 to 80% above the full Boltzmann equation in our tests.", "The wire is a square one along c, the best of three directions at right angles, whose walls scatter every electron diffusely. Wires in other directions may differ: in our two tests on cubic metals, they gave up to 7% more in NiAl, and about twice as much in ReO₃.", "The mean free path isn't scaled to the converged plasma energy, and its convergence with the mesh for the Fermi surface wasn't checked. With an eighth of the points on the mesh for the Fermi surface, the resistivity comes out 5% lower, and changes by up to 7% along single directions, and the wire's differs by 17%. That is usually mostly the coarser mesh's own error, and no error bar. The full mesh's density of states is within 3% of the converged one. The phonons' own mesh wasn't refined. At q = (0, 0, 0.5), q = (0, 1, 0.5) and q = (0.5, 0.5, 0) in the reciprocal axes of the cell that is given, where a distortion would double the primitive cell, the phonons are merely interpolated, so an instability there could be missed."]}, "run_times": {"this_property": ["r²SCAN single point (4 atoms, 160 k-points): 4 s on 4 vCPUs (AMD EPYC).", "r²SCAN relaxation (4 atoms, 672 k-points, 4 steps): 9 s on 4 vCPUs (AMD EPYC).", "r²SCAN relaxation (4 atoms, 3,528 k-points, 3 steps): 10 s on 16 vCPUs (AMD EPYC).", "r²SCAN DFPT electron–phonon coupling with its ground state, Boltzmann resistivity and Eliashberg equations (4 atoms, 288 k-points, 36-point q-mesh, 7,776-point fine k- and q-mesh): 26 min on 16 vCPUs (AMD EPYC).", "Together these used 7.0 vCPU-hours."]}}